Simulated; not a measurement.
{"formula": "CuBS2", "space_group": "P2_1", "property": "dielectric response", "method": {"name": "r²SCAN perturbation theory, at 0 K", "program": "dft"}, "notes": ["In our tests on crystals that have gaps under 1.5 eV and no Pb or Bi, the electronic permittivity was up to 40% off.", "Our six compounds of Cu had electronic permittivities 15 to 38% too high.", "The indices and the reflectance, at normal incidence, hold well below the gap and above the vibrations, and the polarisability is by Clausius and Mossotti's relation. A single permittivity is a mean over directions, and the single index and the reflectance follow from the mean electronic permittivity. The principal indices are listed lowest first, and the birefringence is their spread.", "Tensors have x along a and y in the plane of a and b, and a Born tensor is that of the atom at its site's listed position, with a row for each direction of the field. An element's sites are numbered in the structure's order.", "The listed frequencies are harmonic, at Γ and transverse, with each degenerate set given once. Stability away from Γ wasn't calculated.", "The static permittivity is for a cell that keeps its shape, so it leaves out any part from a piezoelectric strain.", "The remaining notes are on the crystal's structure and ground state.", "r²SCAN puts Cu's and Ag's filled d levels too high, so such a compound's gap is typically 0.6 to 1.1 eV too narrow, and can close."], "caution": "Some of these results are doubtful; see the notes after them.", "values": {"static_permittivity": 9.66, "electronic_permittivity": 8.2, "ionic_permittivity": 1.47, "refractive_index": 2.86, "principal_refractive_indices": [2.772, 2.797, 3.014], "birefringence": 0.242, "reflectance_below_the_gap": 0.233, "electronic_polarisability_Å3_per_formula_unit": 10.6, "static_permittivity_tensor": [[8.46, 0, 0.07], [0, 9.79, 0], [0.07, 0, 10.8]], "electronic_permittivity_tensor": [[7.69, 0, -0.06], [0, 7.83, 0], [-0.06, 0, 9.08]], "born_charges_e": [{"site": "Cu", "mean": 0.51, "tensor": [[0.56, -0.36, 0], [-0.37, 0.43, 0.11], [0.2, 0.46, 0.53]]}, {"site": "B", "mean": 1.87, "tensor": [[1.0, 0.57, 0.59], [0.86, 2.0, 0.02], [0.28, 0.75, 2.61]]}, {"site": "S1", "mean": -1.29, "tensor": [[-0.72, 0.37, -0.21], [0.6, -1.69, 0.89], [-0.01, 0.61, -1.45]]}, {"site": "S2", "mean": -1.09, "tensor": [[-0.84, -0.2, -0.38], [-0.15, -0.74, -0.07], [-0.47, -0.32, -1.68]]}], "infrared_active_frequencies_cm-1": [84, 94, 100, 128, 158, 180, 184, 246, 271, 283, 291, 317, 331, 344, 397, 422, 458, 712, 798, 839, 894], "permittivity_that_each_adds": [0.27, 0.0, 0.17, 0.12, 0.03, 0.04, 0.0, 0.03, 0.02, 0.01, 0.04, 0.01, 0.0, 0.02, 0.05, 0.01, 0.01, 0.22, 0.04, 0.34, 0.04], "other_optical_frequencies_cm-1": [], "highest_polar_longitudinal_frequency_cm-1": 902}, "structure": {"cell": {"a": 3.927, "b": 4.74, "c": 6.786, "beta": 91.99}, "sites": [["Cu", "2a", 0.2232, 0, 0.1465], ["B", "2a", 0.0788, 0.1446, 0.63], ["S", "2a", 0.1968, 0.3287, 0.3977], ["S", "2a", 0.2686, 0.2554, 0.8613]], "relaxed_in": "r²SCAN", "starting_structure": "a calculated one from the Alexandria database"}, "ground_state": {"method": "r²SCAN", "program": "dft", "energy_above_hull_meV_per_atom": 68, "magnetic_order": "none"}, "notes_on_the_results": {"notes": ["The k-mesh may be coarse for the vibrations. It wasn't refined further, since a small error in their forces would change the static permittivity by under 4%.", "The least direct gap is only 1.21 eV in r²SCAN, whose gaps are usually too narrow, so the electronic permittivity and the figures that grow with it may be too large. In our tests r²SCAN's ε∞ was 7% above measurement in GaAs, but 29% in Cu₂O, whose band edge has d states.", "Of the 1.47 that the ions add to the mean permittivity, 0.34 comes from the vibration at 839 cm⁻¹ (kinetic energy 82% B and 18% S), 0.27 from that at 84 cm⁻¹ (76% Cu and 19% S) and 0.22 from that at 712 cm⁻¹ (78% B and 22% S). The polar vibrations' mean frequency, weighted by what each adds and taken over inverse squares, is 147 cm⁻¹.", "The lowest optical vibration's kinetic energy is 76% Cu and 19% S, and the highest one's 84% B and 16% S.", "The remaining notes are on the crystal's structure and ground state.", "The crystal lies 68 meV per atom above another structure of this formula, one from the Materials Project in space group I-42d."], "on_the_method": {"known_error": "In our tests against measurements, in r²SCAN, electronic permittivities over 5, in transition metals' compounds, were typically 16% too high (12 crystals), and static ones under 20 in those compounds were 13% off (10, mostly measured at room temperature)."}}, "run_times": {"this_property": ["r²SCAN DFPT Γ-point phonons, permittivity and Born charges with their ground state (8 atoms, 180 k-points, further k-points of its own for the field's response): 38 s on 16 vCPUs (AMD EPYC)."]}}